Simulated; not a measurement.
{"formula": "MgPd8In2", "space_group": "C2/m", "property": "Bader charges", "method": {"name": "r²SCAN, with Bader's analysis of the density", "program": "our DFT code", "known_error": "In our tests on over 100 crystals, our DFT code's and VASP's mean charges of an element differed by 0.01 e in the median, and by about 0.3 e at most, in perchlorates, where our DFT code's match a calculation with all the electrons."}, "notes": ["Sites are numbered by element in the order of the structure's list, and are given only where an element's atoms differ by 0.05 e or more.", "A Bader charge is not an oxidation state: in a salt it's usually smaller, and in an alloy it also counts how the atoms share the space.", "Our own script averages the atoms' charges, and gives any maximum of the density on a bond between two like atoms of a non-metal or metalloid to those atoms.", "Electrons between the atoms, as in an electride, count as an atom's unless the density has a maximum there."], "values": {"mean_charges_e": {"Mg": 1.61, "Pd": -0.39, "In": 0.77}, "charges_of_unlike_sites_e": {"Pd1": -0.37, "Pd2": -0.4, "Pd3": -0.45, "Pd4": -0.36}, "mean_basin_volumes_Å3": {"Mg": 5.5, "Pd": 17.5, "In": 14.9}}, "structure": {"cell": {"a": 14.108, "b": 4.099, "c": 6.331, "beta": 107.13}, "sites": [["Mg", "2a", 0, 0, 0], ["Pd", "4i", 0.0937, 0, 0.4553], ["Pd", "4i", 0.1754, 0, 0.9122], ["Pd", "4i", 0.3595, 0, 0.811], ["Pd", "4i", 0.461, 0, 0.2739], ["In", "4i", 0.2789, 0, 0.3419]], "relaxed_in": "r²SCAN", "starting_structure": "a calculated one from the Alexandria database"}, "ground_state": {"method": "r²SCAN", "program": "our DFT code", "energy_above_hull_meV_per_atom": 46, "magnetic_order": "none"}, "run_times": {"this_property": ["Our DFT code, r²SCAN single point with Bader charges (11 atoms, 560 k-points): 17 s on 16 vCPUs (AMD EPYC)."]}}